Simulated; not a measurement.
{"formula": "La2RuAu", "space_group": "P2/m", "property": "electric field gradients and quadrupole couplings", "method": {"name": "r²SCAN", "program": "dft", "known_error": "These runs use's own PAW data, which differ from the ground state's."}, "notes": ["The gradients are for atoms at rest. Vzz is the tensor's principal value of largest size. A coupling is the size of eQVzz/h, for the isotope's tabulated quadrupole moment Q (Stone, IAEA, INDC(NDS)-0833, 2021).", "Spin–orbit coupling is left out, which can move the gradients at and beside Au. In our tests it moved some heavy elements' by next to nothing, and Bi's in Bi₂Se₃ by over half."], "caution": "Some of these results are doubtful; see the notes after them.", "values": {"sites": {"La": {"Vzz_1e21_V_per_m2": 7.09, "asymmetry": 0.15, "isotope": "139La", "quadrupole_coupling_size_MHz": 35.3, "highest_NQR_line_MHz": 7.55}, "Ru": {"Vzz_1e21_V_per_m2": -11.5, "asymmetry": 0.17, "isotope": "101Ru", "quadrupole_coupling_size_MHz": 128, "highest_NQR_line_MHz": 38.2}, "Au": {"Vzz_1e21_V_per_m2": 3.44, "asymmetry": 0.79, "Vzz_axis": "at 36° to its shortest bond (to La)", "isotope": "197Au", "quadrupole_coupling_size_MHz": 45.5, "highest_NQR_line_MHz": 25.0}}}, "structure": {"cell": {"a": 3.51, "b": 3.787, "c": 7.583, "beta": 98.97}, "sites": [["La", "2m", 0.4097, 0, 0.2287], ["Ru", "1b", 0, 0.5, 0], ["Au", "1f", 0, 0.5, 0.5]], "relaxed_in": "r²SCAN", "starting_structure": "a calculated one from the Alexandria database"}, "ground_state": {"method": "r²SCAN", "program": "dft", "energy_above_hull_meV_per_atom": 62, "magnetic_order": "none"}, "notes_on_the_results": {"notes": ["By Löwdin's projections in the DFT code, Au's d orbitals hold 9.64 electrons, and dxy + dx²−y² − (dxz + dyz)/2 − dz² is 0.00, with z along the axis of Vzz. These counts move charge from anions to cations, so they compare only between sites with like neighbours, and to about 0.03 electron. A positive imbalance makes Vzz more positive, but uneven p orbitals, which aren't counted, often outweigh it.", "The gradient at Au is less sure than the known error says. Those of linear gold(I) were 11 to 38% too small, and those of square-planar gold(III) up to 1.9 mm/s off, most of all where the measured one is near zero.", "At La and Ru, a coarser mesh of k-points may change the gradient by up to a quarter, or by 0.04 × 10²¹ V/m² where it is small.", "The remaining notes are on the crystal's structure and ground state.", "Another structure of this formula, one from OQMD in space group Amm2, lies 59 meV per atom below the crystal."]}, "run_times": {"this_property": ["r²SCAN single point with electric field gradients (4 atoms, 10,450 k-points): 2.5 min on 16 vCPUs (Intel Xeon).", "r²SCAN single point with electric field gradients on a coarser k-mesh as a check (4 atoms, 4,032 k-points): 2.3 min on 4 vCPUs (Intel Xeon).", "r²SCAN single point (4 atoms, 2,100 k-points): 29 s on 16 vCPUs (Intel Xeon).", "Together these used 56 vCPU-minutes."]}}